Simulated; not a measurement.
{"formula": "La3AlGe3", "space_group": "Imm2", "property": "orbital make-up of the electronic states", "method": {"name": "r²SCAN, with Löwdin's projections of the states", "program": "our DFT code", "known_error": "In our tests on 61 crystals, our DFT code and VASP agreed within 0.05 eV on a centre and 1 point on a share nine times in ten, but another choice of orbitals often changes a share by 10 to 60% of itself, and typically moves a centre by 0.1 eV, or by 0.3 for an early metal's d and 0.7 for a metal's p."}, "notes": ["Our DFT code projects the states on free atoms' orbitals, made orthogonal by Löwdin's method, and our own script averages over energy, so counts and shares are approximate.", "A shell's centre is the mean energy of the middle 80% of its filled states, over all its element's atoms, and its marks are the means around their 10% and 90% points. Its count includes its share of the bonds, so a formally empty shell has one too.", "Energies are from the Fermi level, and states are counted down to −12 eV, or −17 for La 5d, Al 3p, Ge 4s and Ge 4p. A shell may have gaps between its marks, so its centre is a mean and needn't be a level. Weight in a distant band can pull a mark far out, and the centre too.", "Densities of states are of both spins, and are converged to about 5%, except beside narrow peaks and in dips. Those at the Fermi level are averaged over about 0.1 eV, so beside a steep edge they take in its tail.", "The rest of the states lies in shells that aren't named, such as most elements' outer s, or in no orbital, as between the atoms. Most metals' empty p shells aren't projected on, so their neighbours' counts and shares take in part of that weight.", "The d shell of La is wide enough to take in part of the neighbours' states, so its weight in the filled states and at the Fermi level can be too high.", "The f shell of La is empty in the free atom, so its count is mixed in from other states, and its weight in the filled states and at the Fermi level depends much on the projection.", "The remaining notes are on the crystal's structure and ground state.", "r²SCAN can give a metal moments that are too large, or that the real one lacks, and can choose the wrong order."], "caution": "The crystal's structure or ground state is in some doubt; see the notes after the results.", "structure": {"cell": {"a": 4.161, "b": 4.545, "c": 19.055}, "sites": [["La", "2a", 0, 0, 0], ["La", "2a", 0, 0, 0.3702], ["La", "2b", 0, 0.5, 0.6812], ["Al", "2b", 0, 0.5, 0.2508], ["Ge", "2a", 0, 0, 0.5395], ["Ge", "2a", 0, 0, 0.8257], ["Ge", "2b", 0, 0.5, 0.1202]], "relaxed_in": "r²SCAN", "starting_structure": "a calculated one from the Alexandria database"}, "values": {"filled_shells": {"La 5d": {"electrons_per_atom": 2.2, "centre_eV": -1.86, "lower_mark_eV": -6.6, "upper_mark_eV": -0.3}, "La 4f": {"electrons_per_atom": 0.1, "centre_eV": -1.62, "lower_mark_eV": -5.1, "upper_mark_eV": -0.2}, "Al 3p": {"electrons_per_atom": 2.0, "centre_eV": -3.16, "lower_mark_eV": -8.8, "upper_mark_eV": -0.7}, "Ge 4s": {"electrons_per_atom": 1.3, "centre_eV": -8.79, "lower_mark_eV": -10.6, "upper_mark_eV": -5.2}, "Ge 4p": {"electrons_per_atom": 2.8, "centre_eV": -2.75, "lower_mark_eV": -5.9, "upper_mark_eV": -1.3}}, "states_at_the_fermi_level_per_eV_per_atom": 0.46, "mean_states_per_eV_per_atom_in_ranges_from_the_fermi_level": {"−1.5 to 0 eV": 0.46, "−0.3 to 0 eV": 0.41, "0 to 0.3 eV": 0.59, "0 to 1.5 eV": 0.71}, "shares_at_the_fermi_level_percent": {"La 5d": 58, "Ge 4p": 19, "La 4f": 8, "Al 3p": 5, "Ge 4s": 3, "the rest": 7}, "states_at_the_fermi_level_per_eV_per_atom_of_its_element": {"La 5d": 0.62, "La 4f": 0.086, "Al 3p": 0.17, "Ge 4s": 0.035, "Ge 4p": 0.2}}, "ground_state": {"method": "r²SCAN", "program": "our DFT code", "energy_above_hull_meV_per_atom": 35, "magnetic_order": "ferromagnetic", "kind_of_order_is_decided_in_this_method": false}, "notes_on_the_results": {"notes": ["Within 1.5 eV of the Fermi level the density of states, per eV and atom and averaged over about 0.1 eV, is highest (1.03) at +1.25 eV. Within 1.5 eV of the Fermi level it is lowest (0.26) at −1.30 eV.", "The remaining notes are on the crystal's structure and ground state.", "The magnetic order is undecided, since the lowest states are too close to rank with confidence."]}, "run_times": {"this_property": ["Our DFT code, r²SCAN single point with density of states (7 atoms, 9×9×9 k-mesh, 16×16×16 k-mesh for the density of states, spin-polarised): 2.5 min on 16 vCPUs (AMD EPYC)."]}}